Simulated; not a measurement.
{"formula": "Sb2Se3", "space_group": "Pnma", "property": "an insulator's quasiparticle gap, as photoemission measures it", "method": {"name": "a repeat of G₀W₀, starting from the crystal as relaxed in r²SCAN+rVV10", "program": "VASP 6.6.1", "settings": {"start": "r²SCAN"}, "as_run": ["G₀W₀ was repeated only on a coarser k-mesh and with the smaller bases, with no estimate of the repeat's own error. The corrections for finer meshes and for the largest basis are our DFT code's in both results, and are unchecked."], "by_quantity": ["band gap, least direct gap: G₀W₀ from r²SCAN"], "the_first_calculation_in_general": "One step of many-body perturbation theory corrects a starting functional's band edges for screened exchange and correlation. Excitons, phonons and spin–orbit coupling, which usually lower absorption edges, are left out. Started from r²SCAN it averaged 0.1 eV above 24 simple solids' measured gaps, and started from HSE06 0.3, scattering by 0.2. From r²SCAN, shallow filled d levels left gaps too narrow, by 1.4 eV in CuCl and 0.5 in ZnO, probably partly because our basis is incomplete. Our DFT code calculates the quasiparticle levels. Our own scripts extrapolate them in plane waves and k-points, interpolate the corrections onto the crystal's denser bands, and for heavy atoms may estimate spin–orbit coupling from its effect in r²SCAN."}, "caution": "Some of these results are doubtful; see the notes after them.", "values": {"band_gap_by_G₀W₀_from_r²SCAN_in_eV": 1.47, "least_direct_gap_by_G₀W₀_from_r²SCAN_in_eV": 1.5, "excess_of_the_least_direct_gap_over_the_band_gap_by_G₀W₀_from_r²SCAN_in_eV": 0.03}, "structure": {"cell": {"a": 12.01, "b": 3.989, "c": 11.599}, "sites": [["Sb", "4c", 0.0302, 0.25, 0.1708], ["Sb", "4c", 0.3551, 0.25, 0.9615], ["Se", "4c", 0.053, 0.25, 0.6287], ["Se", "4c", 0.2105, 0.25, 0.306], ["Se", "4c", 0.372, 0.25, 0.5541]], "relaxed_in": "r²SCAN+rVV10", "starting_structure": "a measured one from the Crystallography Open Database"}, "notes_on_the_results": {"notes": ["VASP repeated G₀W₀ from r²SCAN on the ground state's structure, with its own PAW files, on 2 k-points. A band edge lies off that mesh, so the two codes are taken to differ there as they do on it. VASP also repeated the runs that extrapolate the basis, up to a cutoff of 165 eV in the screening, on a coarse mesh. The corrections for finer meshes and higher cutoffs are our DFT code's.", "Band gap by G₀W₀: 1.47 eV with VASP's runs in place of those of our DFT code, against 1.46 from our DFT code alone. The least direct gap is 1.50 eV, against 1.49.", "G₀W₀ was repeated only on a coarser k-mesh and with the smaller bases, with no estimate of the repeat's own error. The corrections for finer meshes and for the largest basis are our DFT code's in both results, and are unchecked."]}, "run_times": {"this_calculation": ["VASP, G₀W₀@r²SCAN quasiparticle energies with their ground state (20 atoms, 2 k-points, 1,504 bands, 100 eV screening cutoff): 42 min on 16 vCPUs (AMD EPYC).", "VASP, G₀W₀@r²SCAN quasiparticle energies with their ground state, 2 runs (20 atoms, 2 k-points): 28 min (1,620 bands, 105 eV screening cutoff) and 41 min (2,880 bands, 165 eV screening cutoff) on 60 vCPUs (AMD EPYC).", "Together these used 80 vCPU-hours."]}}